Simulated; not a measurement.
{"series": "A molecule breaks one of a surface atom's bonds (the proton's relay: none; the surface: β-Si₃N₄(0001) with 6.0 NH₂ and 6.0 NH per nm²; the site: 1; the bond: to *NH (a back bond); the atom's end groups: (NH₂); the atom's bonds to the solid: 3)", "what_changes": "the etchant", "about": "These values are gathered from the members' own records, and the series may have further members that aren't given here. A pair of members is compared in the methods that have both. The methods disagree on it if two put it in opposite orders, each by more than any stated margin, and it's otherwise too close to tell if one is within that margin. Signs are counted likewise. A percentage is null where the mean size is within the margin. Agreement between methods doesn't show that they're right.", "quantities": [{"quantity": "the adsorption energy, in eV", "methods_and_checks": ["Plane-wave PAW DFT on slabs in the DFT code, with no zero-point terms. A learned potential proposed the structures, r²SCAN+rVV10 converged them, and any other method is a single point on those. Where 17 saddles from the same search were set against experiments, mostly for small molecules on silicon and metals, r²SCAN+rVV10's energy from the gas was off by 0.38 eV on average (70% of their mean size), and too low in 16. Against seven measured activation energies of eliminations from silanes, halodisilanes and germanes in the gas, r²SCAN+rVV10 with zero-point terms was off by 0.18 eV on average (8%), and missed our mark on the changes between like reactions (0.28 eV off, or about 100% of their mean size). On those molecules ωB97M-V (7%) and CCSD(T) (5%) met our marks. The highest step of one atom's removal didn't predict the measured activation energies of eight whole etches of Si and SiO₂, and missed our mark. Three of those, all by halogens or their atoms, had a stage for which no path to a stable product was found, and the other five were off by 0.8 eV on average (about 80%). RPBE has no dispersion term, so can put a state that dispersion binds, as it does a large adsorbed molecule, far too high. The methods' agreement is therefore also counted without it. A value “on a cluster” is a hybrid's on the slab, corrected to the named method on a cluster that is cut from it, and so isn't independent of that hybrid's."], "members": [{"member": "HF", "note": "Its own record lists a doubt. The bond may stay as a dative one, so this is an addition across it.", "r²SCAN+rVV10": -0.8, "CCSD(T) on a cluster": -0.63, "HSE06-D3(BJ)": -0.72, "rev-vdW-DF2": -0.73, "RPBE": -0.5, "ωB97M-V": -0.67}, {"member": "H₂O", "note": "Its own record lists a doubt. The bond may stay as a dative one, so this is an addition across it.", "r²SCAN+rVV10": -0.57, "CCSD(T) on a cluster": -0.5, "HSE06-D3(BJ)": -0.5, "rev-vdW-DF2": -0.47, "RPBE": -0.09, "ωB97M-V": -0.5}], "agreement": {"margin": 0.03, "all methods but CCSD(T) on a cluster and RPBE": {"on_each_member's_sign": {"agree": 2, "disagree": 0}, "on_each_pair's_order": {"agree": 1, "disagree": 0}}, "all methods": {"on_each_member's_sign": {"agree": 2, "disagree": 0}, "on_each_pair's_order": {"agree": 1, "disagree": 0}}, "HSE06-D3(BJ) against r²SCAN+rVV10": {"on_each_member's_sign": {"agree": 2, "disagree": 0}, "on_each_pair's_order": {"agree": 1, "disagree": 0}, "mean_difference": 0.075, "mean_absolute_difference_as_percent_of_the_mean_size": 10.9, "mean_absolute_difference_in_changes_between_members_as_percent_of_their_mean_size": 4.3}, "rev-vdW-DF2 against r²SCAN+rVV10": {"on_each_member's_sign": {"agree": 2, "disagree": 0}, "on_each_pair's_order": {"agree": 1, "disagree": 0}, "mean_difference": 0.085, "mean_absolute_difference_as_percent_of_the_mean_size": 12.4, "mean_absolute_difference_in_changes_between_members_as_percent_of_their_mean_size": 13.0}, "ωB97M-V against r²SCAN+rVV10": {"on_each_member's_sign": {"agree": 2, "disagree": 0}, "on_each_pair's_order": {"agree": 1, "disagree": 0}, "mean_difference": 0.1, "mean_absolute_difference_as_percent_of_the_mean_size": 14.6, "mean_absolute_difference_in_changes_between_members_as_percent_of_their_mean_size": 26.1}, "CCSD(T) on a cluster against r²SCAN+rVV10": {"on_each_member's_sign": {"agree": 2, "disagree": 0}, "on_each_pair's_order": {"agree": 1, "disagree": 0}, "mean_difference": 0.12, "mean_absolute_difference_as_percent_of_the_mean_size": 17.5, "mean_absolute_difference_in_changes_between_members_as_percent_of_their_mean_size": 43.5}, "RPBE against r²SCAN+rVV10": {"on_each_member's_sign": {"agree": 2, "disagree": 0}, "on_each_pair's_order": {"agree": 1, "disagree": 0}, "mean_difference": 0.39, "mean_absolute_difference_as_percent_of_the_mean_size": 56.9, "mean_absolute_difference_in_changes_between_members_as_percent_of_their_mean_size": 78.3}}}, {"quantity": "the reaction energy, in eV", "methods_and_checks": ["Plane-wave PAW DFT on slabs in the DFT code, with no zero-point terms. A learned potential proposed the structures, r²SCAN+rVV10 converged them, and any other method is a single point on those. Where 17 saddles from the same search were set against experiments, mostly for small molecules on silicon and metals, r²SCAN+rVV10's energy from the gas was off by 0.38 eV on average (70% of their mean size), and too low in 16. Against seven measured activation energies of eliminations from silanes, halodisilanes and germanes in the gas, r²SCAN+rVV10 with zero-point terms was off by 0.18 eV on average (8%), and missed our mark on the changes between like reactions (0.28 eV off, or about 100% of their mean size). On those molecules ωB97M-V (7%) and CCSD(T) (5%) met our marks. The highest step of one atom's removal didn't predict the measured activation energies of eight whole etches of Si and SiO₂, and missed our mark. Three of those, all by halogens or their atoms, had a stage for which no path to a stable product was found, and the other five were off by 0.8 eV on average (about 80%). RPBE has no dispersion term, so can put a state that dispersion binds, as it does a large adsorbed molecule, far too high. The methods' agreement is therefore also counted without it. A value “on a cluster” is a hybrid's on the slab, corrected to the named method on a cluster that is cut from it, and so isn't independent of that hybrid's."], "members": [{"member": "HF", "note": "Its own record lists a doubt. The bond may stay as a dative one, so this is an addition across it.", "r²SCAN+rVV10": 0.2, "CCSD(T) on a cluster": 0.38, "HSE06-D3(BJ)": 0.38, "rev-vdW-DF2": 0.3, "RPBE": 0.87, "ωB97M-V": 0.33}, {"member": "H₂O", "note": "Its own record lists a doubt. The bond may stay as a dative one, so this is an addition across it.", "r²SCAN+rVV10": 0.9, "CCSD(T) on a cluster": 1.07, "HSE06-D3(BJ)": 1.0, "rev-vdW-DF2": 0.96, "RPBE": 1.69, "ωB97M-V": 1.05}], "agreement": {"margin": 0.03, "all methods but CCSD(T) on a cluster and RPBE": {"on_each_member's_sign": {"agree": 2, "disagree": 0}, "on_each_pair's_order": {"agree": 1, "disagree": 0}}, "all methods": {"on_each_member's_sign": {"agree": 2, "disagree": 0}, "on_each_pair's_order": {"agree": 1, "disagree": 0}}, "HSE06-D3(BJ) against r²SCAN+rVV10": {"on_each_member's_sign": {"agree": 2, "disagree": 0}, "on_each_pair's_order": {"agree": 1, "disagree": 0}, "mean_difference": 0.14, "mean_absolute_difference_as_percent_of_the_mean_size": 25.5, "mean_absolute_difference_in_changes_between_members_as_percent_of_their_mean_size": 11.4}, "rev-vdW-DF2 against r²SCAN+rVV10": {"on_each_member's_sign": {"agree": 2, "disagree": 0}, "on_each_pair's_order": {"agree": 1, "disagree": 0}, "mean_difference": 0.08, "mean_absolute_difference_as_percent_of_the_mean_size": 14.5, "mean_absolute_difference_in_changes_between_members_as_percent_of_their_mean_size": 5.7}, "ωB97M-V against r²SCAN+rVV10": {"on_each_member's_sign": {"agree": 2, "disagree": 0}, "on_each_pair's_order": {"agree": 1, "disagree": 0}, "mean_difference": 0.14, "mean_absolute_difference_as_percent_of_the_mean_size": 25.5, "mean_absolute_difference_in_changes_between_members_as_percent_of_their_mean_size": 2.9}, "CCSD(T) on a cluster against r²SCAN+rVV10": {"on_each_member's_sign": {"agree": 2, "disagree": 0}, "on_each_pair's_order": {"agree": 1, "disagree": 0}, "mean_difference": 0.175, "mean_absolute_difference_as_percent_of_the_mean_size": 31.8, "mean_absolute_difference_in_changes_between_members_as_percent_of_their_mean_size": 1.4}, "RPBE against r²SCAN+rVV10": {"on_each_member's_sign": {"agree": 2, "disagree": 0}, "on_each_pair's_order": {"agree": 1, "disagree": 0}, "mean_difference": 0.73, "mean_absolute_difference_as_percent_of_the_mean_size": 132.7, "mean_absolute_difference_in_changes_between_members_as_percent_of_their_mean_size": 17.1}}}]}